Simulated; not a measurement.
{"formula": "Y2CuAl", "space_group": "Amm2", "property": "optical response and colour of a metal", "method": {"name": "r²SCAN", "program": "dft", "known_error": "In our tests on 21 metals, its reflectance near 633 nm missed the measured one by 4 percentage points in the median, but by 19 to 28 in copper, TiN and AuAl₂, and in an earlier test by 38 in VN."}, "notes": ["The spectrum is that of independent particles, without local fields or spin–orbit coupling. The free electrons' damping isn't calculated, but taken as 0.1 eV. The transitions between bands are smeared by 0.1 eV, and their lifetimes, which would smooth peaks and dips, are left out.", "A reflectance is a flat surface's at normal incidence, and the colour is that of its mirror reflection in daylight. They and ε are means over polarisations. The film is free-standing and has that mean ε, and the sunlight is AM1.5G. The sphere is far smaller than the wavelength, and a value for a range is a mean over photon energy.", "r²SCAN puts the filled d bands of Cu too high, so any transitions from them begin too low, in a true metal by some tenths of an eV. These are the figures of the magnetic order that is given, and can change much with that order. The plasma energy and colour can be far off if the moments are false.", "The lowest plasmon is taken as the first energy at which ε₁ rises through zero with an ε₂ under 2, or under 5 if that zero is sharp. The strongest peak of energy loss can lie far higher. Over 8 eV ε₁ often grazes zero, so the plasmon can be many eV wide, and another zero could have counted. Its energy hasn't been tested against measurement."], "caution": "The crystal's structure or ground state is in some doubt; see the notes after the results.", "values": {"unscreened_plasma_energy_of_free_electrons_eV": 3.24, "least_unscreened_plasma_energy_over_polarisations_eV": 2.45, "polarisation_of_plasmon_and_onset": "along b", "lowest_plasmon_eV": 13.06, "interband_onset_eV": null, "reflectance_percent": {"450 nm": 36, "550 nm": 56, "633 nm": 61, "650 nm": 61}, "permittivity_at_633_nm": {"ε1": -7.4, "ε2": 13}, "interband_ε2": {"0.5 eV": 53, "0.75 eV": 45, "1 eV": 35, "1.25 eV": 31, "1.5 eV": 19, "2 eV": 12, "3 eV": 6.9, "5 eV": 7.1}, "plasmonic_quality_−ε1/ε2_at_633_nm": 0.55, "colour_CIELAB": {"L*": 79, "a*": -1, "b*": 20, "C*": 20}, "sunlight_absorbed_by_an_opaque_piece_percent": 42, "daylight_through_a_10_nm_film_percent": 41, "width_of_hyperbolic_range_eV": 0.0, "absorption_of_a_small_sphere_in_water_um2_per_um3": {"400 to 700 nm": 28, "700 to 1350 nm": 6.0}, "mean_interband_ε2_from_800_to_2500_nm": 36}, "structure": {"cell": {"a": 4.385, "b": 3.771, "c": 11.3}, "sites": [["Y", "2a", 0, 0, 0], ["Y", "2b", 0.5, 0, 0.2977], ["Cu", "2a", 0, 0, 0.7114], ["Al", "2b", 0.5, 0, 0.5834]], "relaxed_in": "r²SCAN", "starting_structure": "a calculated one from the Alexandria database"}, "ground_state": {"method": "r²SCAN", "program": "dft", "energy_above_hull_meV_per_atom": 58, "magnetic_order": "ferromagnetic", "kind_of_order_is_decided_in_this_method": false}, "notes_on_the_results": {"notes": ["The free electrons' plasma energy is 3.24 eV (2.8 along a, 4.2 along b and 2.5 along c). The plasmon is given for light polarised along b, where the crystal conducts best. That polarisation's ε₁ first rises through zero at 4.72 eV, but with an ε₂ of 5.8 that is too damped to count as a plasmon. The lowest zero that is sharp, or has little loss, is the plasmon at 13.06 eV.", "For light polarised along b, the ε₂ of the transitions between bands is already over 1 at 0.3 eV, the lowest energy that is looked at, so no onset is given. A clear window, in which it stays under 1 just above the plasmon, is looked for only where the plasmon lies under 5 eV.", "At 633 nm, by axis, ε is −3.1 + 15i along a, −10 + 14i along b and −8.7 + 12i along c. Depending on the polarisation, it reflects 53% along a, 66% along b and 64% along c, a contrast of 13 points.", "Between 0.5 and 5 eV, a small sphere of it in water absorbs with its most prominent peak at 2.56 eV, where its cross-section for each volume is 40 μm² per μm³ and ε is −2.1 + 5.0i for the polarisation that absorbs most. By 5 eV that cross-section has risen further, to 64. The sphere's plasmon needs ε₁ near −3.5 and a small ε₂.", "From 2.61 eV to 4.81 eV, ε₁ is negative for one polarisation and positive for another, and that is the widest of several such stretches. But to count as hyperbolic it has to be larger in size than ε₂ in both, and no such range is 0.05 eV wide. Within that stretch it comes nearest at 2.79 eV, where ε is 1.6 + 7.4i along a, −1.6 + 7.6i along b and 0.37 + 5.0i along c.", "The remaining notes are on the crystal's structure and ground state.", "Another structure of this formula, one from Alexandria in space group P4/mmm, lies 22 meV per atom below the crystal.", "The magnetic order is undecided, since a rougher run with opposed spins, which are slight within the atomic spheres, ended near or below parallel spins and wasn't followed up. DFT often gives a metal weak moments that the real one lacks, so this one's may not be real."]}, "run_times": {"this_property": ["r²SCAN single point with independent-particle optics (4 atoms, 2,160 k-points, 1,080-point k-mesh for the optics, 62 bands, k·p interpolation between the k-points, spin-polarised): 92 s on 16 vCPUs (Intel Xeon)."]}}